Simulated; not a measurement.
{"material": "amorphous Si₅₆Ge₂₅Zn₁₂Ti₇ oxide", "family": "silicate glasses and oxynitrides", "design": {"base": "Si", "second": "Ge", "second_percent": 25, "third": "Ti", "third_percent": 7, "fourth": "Zn", "fourth_percent": 12, "nitrogen": 0}, "nominal_atomic_percent": {"Ge": 8.68, "O": 65.28, "Si": 19.44, "Ti": 2.43, "Zn": 4.17}, "method": "One cell of this glass, which learned potentials quenched from the melt and DFT then relaxed. One cell's values scatter about the glass's. Springs kept the hot anions from pairing. So fast a quench leaves more disorder than a real glass has, and the composition may really crystallise or unmix. VASP then calculated the cells in r²SCAN+rVV10 at one k-point, without spin. A cell counts as relaxed if no force is over 0.15 eV/Å. A learned potential proposes how the ions follow a strain or a field, and directions in which it slides are pinned. That can leave one cell's modulus a fifth too high. The moduli are Voigt's averages, an upper bound. Neighbours are counted within 1.32 times the cation's usual distance to its three nearest anions, and their means are over the cations. The mean bond length averages each kind of bond's median. The formation energy is from the elements' crystals and molecules, whose runs had their own cutoff and k-meshes, with no correction. The electrons' responses are plain r²SCAN's. The spectrum is of independent electrons on a finer mesh, with the empty bands raised by HSE06's shift. Tauc's line is fitted where α is 30,000 to 100,000 per cm, and no gap is given where it ends well below the cells' lowest transitions. The index is at 633 nm, from ε∞ in a finite field, with that spectrum's dispersion.", "check_against_measurements": {"summary": "Against measurements on dense films and bulk glasses of oxides and oxynitrides, this method's mean error, and its root-mean-square error in a change, were: density 1% low and 5% (45 cases); Young's modulus 18% low and 21% (29 cases); index 1% high and 3% (34 cases); dielectric constant κ 3% low and 37% (76 cases); Tauc gap 13% low and 23% (31 cases, and 1 with no value). Over amorphous materials of all sorts, they were 1% high and 2% for 50 bond lengths, and 1% high and 13% for 53 coordination numbers. No formation energy or thermal conductivity was compared.", "properties": {"density": {"bar": "met", "least_change_taken_as_resolved": "12%"}, "Young's modulus": {"bar": "missed, with an error in a change of 21% (23% among films), against a bar of 11% and 64% for predicting no change", "least_change_taken_as_resolved": "26%"}, "refractive index": {"bar": "missed, with an error in a change of 4.1% among films, against a bar of 3.5% and 19% for predicting no change", "least_change_taken_as_resolved": "7%"}, "dielectric constant κ": {"bar": "missed, with an error in a change of 37% (45% among films), against a bar of 15% and 90% for predicting no change", "least_change_taken_as_resolved": "45%"}, "Tauc gap": {"bar": "missed, with an error in a change of 23%, against a bar of 9% and 39% for predicting no change", "least_change_taken_as_resolved": "26%"}, "mean bond length": {"bar": "missed, with an error in a change of 2.7% among films, against a bar of 2% and 22% for predicting no change", "least_change_taken_as_resolved": "4%"}, "mean coordination number": {"bar": "missed, with an error in a change of 13% (15% among films), against a bar of 10% and 69% for predicting no change", "least_change_taken_as_resolved": "17%"}}}, "atoms_in_the_cell": {"Ge": 9, "O": 64, "Si": 19, "Ti": 2, "Zn": 4}, "density_g_per_cm3": 2.777, "youngs_modulus_gpa": 48.107, "mean_coordination": 3.971, "mean_bond_length_angstrom": 1.705, "formation_energy_ev_per_atom": -2.499, "bulk_modulus_gpa": 29.569, "shear_modulus_gpa": 19.574, "failures": [], "structure_from_the_learned_potential": {"cubic_cell_side_angstrom": 11.559, "positions_angstrom": {"Ge": [[8.305, 4.729, 10.396], [9.499, 6.996, 8.426], [4.816, 7.958, 10.252], [4.721, 0.84, 5.756], [5.378, 9.424, 6.202], [0.865, 5.545, 3.89], [0.972, 8.621, 3.711], [1.046, 2.639, 8.188], [5.481, 3.849, 5.598]], "O": [[1.849, 8.168, 7.302], [7.653, 4.114, 8.918], [10.224, 0.829, 6.912], [4.107, 7.444, 2.59], [2.277, 10.127, 9.018], [6.838, 5.001, 11.27], [0.828, 11.555, 5.423], [10.776, 5.501, 4.473], [1.11, 7.027, 3.012], [5.013, 9.934, 2.576], [0.231, 8.385, 5.292], [1.091, 0.909, 7.793], [5.781, 2.168, 5.31], [0.887, 1.088, 2.892], [3.594, 0.425, 4.451], [10.823, 2.432, 4.484], [0.065, 1.452, 10.921], [6.819, 8.795, 6.949], [10.74, 2.73, 1.798], [9.039, 1.491, 9.188], [2.777, 1.533, 0.14], [9.514, 7.648, 2.036], [4.977, 0.595, 10.35], [6.774, 10.317, 9.235], [6.684, 3.718, 1.954], [9.265, 10.132, 1.39], [8.764, 0.927, 0.48], [2.08, 5.397, 5.115], [2.584, 9.331, 3.676], [6.717, 4.618, 6.528], [10.92, 2.995, 8.417], [8.88, 3.127, 6.847], [7.244, 11.497, 2.513], [10.7, 5.279, 1.277], [8.893, 5.805, 7.298], [1.524, 3.937, 7.186], [11.073, 8.556, 0.195], [6.255, 7.686, 9.293], [4.527, 9.662, 10.425], [4.179, 9.385, 7.465], [4.871, 8.53, 4.816], [8.301, 4.841, 3.758], [8.671, 8.489, 8.704], [1.133, 4.277, 2.726], [5.276, 7.478, 0.27], [6.447, 10.548, 0.325], [9.389, 6.148, 10.048], [1.092, 3.672, 0.228], [2.05, 2.658, 9.582], [4.619, 5.157, 1.133], [11.427, 9.515, 2.727], [6.542, 6.343, 2.38], [4.888, 0.739, 1.452], [2.258, 2.719, 5.01], [5.101, 2.9, 11.481], [9.36, 3.555, 11.079], [4.005, 4.203, 6.406], [3.391, 7.573, 9.323], [9.733, 0.63, 2.933], [11.417, 10.042, 7.31], [3.941, 1.218, 7.245], [11.017, 7.439, 7.754], [5.826, 11.048, 5.807], [5.578, 4.707, 4.107]], "Si": [[5.744, 10.71, 10.441], [2.484, 4.049, 5.897], [10.927, 1.703, 3.067], [2.895, 8.823, 8.342], [8.021, 4.441, 7.398], [7.105, 8.862, 8.545], [10.357, 8.957, 1.589], [5.876, 11.044, 1.777], [6.83, 4.888, 3.097], [9.716, 2.057, 7.828], [0.127, 4.026, 1.479], [0.331, 8.53, 6.902], [8.735, 0.004, 1.84], [4.398, 1.451, 0.083], [5.111, 6.634, 1.627], [1.474, 2.277, 11.061], [0.067, 0.008, 6.836], [4.122, 8.85, 3.407], [5.804, 4.137, 0.654]], "Ti": [[1.898, 1.061, 4.39], [9.784, 1.805, 10.87]], "Zn": [[3.042, 0.061, 8.322], [9.705, 3.867, 4.774], [10.547, 6.798, 0.2], [9.638, 6.108, 2.998]]}}, "structure_relaxed_by_dft": {"cubic_cell_side_angstrom": 11.537, "positions_angstrom": {"Ge": [[8.315, 4.709, 10.385], [9.501, 6.987, 8.416], [4.816, 7.897, 10.224], [4.699, 0.844, 5.755], [5.392, 9.4, 6.197], [0.862, 5.557, 3.871], [0.974, 8.628, 3.679], [1.023, 2.635, 8.163], [5.453, 3.869, 5.619]], "O": [[1.872, 8.157, 7.248], [7.647, 4.094, 8.913], [10.194, 0.821, 6.876], [4.114, 7.412, 2.587], [2.266, 10.074, 9.014], [6.852, 4.967, 11.273], [0.842, 0.017, 5.396], [10.756, 5.495, 4.47], [1.101, 7.034, 2.972], [5.022, 9.898, 2.574], [0.229, 8.372, 5.255], [1.072, 0.897, 7.788], [5.765, 2.184, 5.349], [0.9, 1.104, 2.861], [3.606, 0.435, 4.414], [10.849, 2.435, 4.497], [0.059, 1.433, 10.902], [6.841, 8.773, 6.931], [10.702, 2.745, 1.813], [8.987, 1.472, 9.16], [2.763, 1.548, 0.143], [9.497, 7.684, 2.083], [4.928, 0.562, 10.324], [6.74, 10.282, 9.214], [6.671, 3.674, 1.972], [9.244, 10.153, 1.374], [8.718, 0.97, 0.491], [2.082, 5.423, 5.098], [2.596, 9.317, 3.664], [6.694, 4.651, 6.533], [10.869, 2.975, 8.402], [8.843, 3.118, 6.818], [7.22, 11.495, 2.518], [10.653, 5.29, 1.285], [8.89, 5.789, 7.298], [1.475, 3.937, 7.15], [11.03, 8.559, 0.182], [6.263, 7.644, 9.266], [4.514, 9.598, 10.422], [4.208, 9.356, 7.477], [4.874, 8.502, 4.814], [8.285, 4.82, 3.773], [8.677, 8.481, 8.709], [1.132, 4.286, 2.708], [5.289, 7.423, 0.262], [6.43, 10.525, 0.325], [9.388, 6.141, 10.042], [1.065, 3.674, 0.216], [2.028, 2.658, 9.558], [4.616, 5.113, 1.143], [11.425, 9.548, 2.698], [6.545, 6.304, 2.376], [4.86, 0.725, 1.448], [2.293, 2.741, 4.988], [5.117, 2.867, 11.448], [9.402, 3.542, 11.036], [3.982, 4.239, 6.435], [3.394, 7.517, 9.285], [9.713, 0.647, 2.946], [11.407, 10.019, 7.277], [3.875, 1.208, 7.227], [11.017, 7.419, 7.727], [5.816, 11.037, 5.813], [5.549, 4.692, 4.104]], "Si": [[5.712, 10.665, 10.423], [2.473, 4.072, 5.888], [10.917, 1.712, 3.07], [2.906, 8.785, 8.32], [8.002, 4.435, 7.39], [7.106, 8.834, 8.531], [10.335, 8.978, 1.582], [5.861, 11.021, 1.777], [6.815, 4.852, 3.108], [9.667, 2.038, 7.8], [0.107, 4.037, 1.473], [0.347, 8.508, 6.867], [8.71, 0.037, 1.845], [4.38, 1.437, 0.077], [5.113, 6.596, 1.626], [1.456, 2.277, 11.04], [0.065, 0.007, 6.805], [4.129, 8.819, 3.402], [5.806, 4.099, 0.662]], "Ti": [[1.912, 1.085, 4.362], [9.763, 1.782, 10.83]], "Zn": [[3.005, 0.046, 8.323], [9.691, 3.85, 4.765], [10.518, 6.798, 0.2], [9.599, 6.128, 3.021]]}}, "run_times": ["melt and quench on the learned potential PET-MAD-S 1.6 (with VASP's single points, to correct its pressure), 6 runs (98 to 103 atoms): 4,497 to 7,396 s each on 4 vCPUs (Intel Xeon).", "r²SCAN+rVV10 relaxation in VASP, 6 runs (98 to 103 atoms): 1,281 to 2,571 s each on 16 vCPUs (AMD EPYC, Intel Xeon).", "r²SCAN response to a field in VASP, 4 runs (98 to 101 atoms): 1,196 to 2,347 s each on 16 vCPUs (AMD EPYC, Intel Xeon).", "r²SCAN+rVV10 force constants in VASP, 4 runs (98 to 101 atoms): 1,050 to 1,692 s each on 16 vCPUs (AMD EPYC, Intel Xeon).", "r²SCAN+rVV10 elastic constants in VASP, 5 runs (98 to 101 atoms): 2,174 to 3,590 s each on 16 vCPUs (AMD EPYC, Intel Xeon).", "HSE06 levels in VASP, 4 runs (98 to 101 atoms): 253 to 291 s each on 16 vCPUs (AMD EPYC).", "r²SCAN optical spectrum in VASP, 4 runs (98 to 101 atoms): 477 to 648 s each on 16 vCPUs (AMD EPYC, Intel Xeon).", "r²SCAN response to a field in VASP (again, by damped steps, as the Born charges had missed their sum rule) (98 atoms): 3,141 s on 16 vCPUs (AMD EPYC).", "r²SCAN+rVV10 elastic constants in VASP, with no result: 3,563 s on 16 vCPUs (AMD EPYC)."]}